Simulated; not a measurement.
{"formula": "VMoTe4", "space_group": "Cm", "property": "plasma frequency and Fermi velocity", "method": {"name": "r²SCAN+rVV10", "program": "The DFT code and BoltzTraP2 26.3.1", "known_error": "In our tests on 28 metals, its plasma frequencies missed the measured ones by 13% in the median and were mostly too high, most of all in the magnets Fe and FeSn, at 1.7 and 2.6 times the measured."}, "notes": ["BoltzTraP2 interpolated the bands from 198 irreducible k-points. The sums over the Fermi surface are at 300 K, without spin–orbit coupling. The plasma frequency is Drude's, unscreened. All electrons are taken to have one mean free path λ, which isn't calculated. Correlations that make electrons heavier are left out.", "These are the figures of the magnetic order that is given, and can change much with that order.", "The remaining notes are on the crystal's structure and ground state.", "r²SCAN+rVV10 can give a metal moments that are too large, or that the real one lacks, and can choose the wrong order."], "caution": "The crystal's structure or ground state is in some doubt; see the notes after the results.", "structure": {"cell": {"a": 14.279, "b": 3.498, "c": 6.411, "beta": 110.91}, "sites": [["V", "2a", 0, 0, 0], ["Mo", "2a", 0.4864, 0, 0.6254], ["Te", "2a", 0.0963, 0, 0.465], ["Te", "2a", 0.3925, 0, 0.1564], ["Te", "2a", 0.6424, 0, 0.0126], ["Te", "2a", 0.8423, 0, 0.6199]], "relaxed_in": "r²SCAN+rVV10", "starting_structure": "a calculated one from the Alexandria database"}, "values": {"plasma_frequency_eV": 2.01, "rms_fermi_velocity_1e5_m_per_s": 3.57, "resistivity_times_mean_free_path_1e-16_ohm_m2": 45.0, "lowest_plasma_frequency_eV": 1.22, "highest_plasma_frequency_eV": 2.92, "resistivity_times_mean_free_path_along_best_axis_1e-16_ohm_m2": 21.7, "resistivity_times_mean_free_path_along_worst_axis_1e-16_ohm_m2": 117}, "ground_state": {"method": "r²SCAN+rVV10", "program": "dft", "energy_above_hull_meV_per_atom": 93, "magnetic_order": "antiferromagnetic"}, "notes_on_the_results": {"notes": ["The plasma frequency is 2.92 eV along b, 1.44 at 13° from c and 1.22 at 13° from the normal to the bc plane, with a root mean square of 2.01. On their own k-mesh, these sums have 0.30 states per eV and atom at the Fermi level.", "The resistivity times λ is 21.7 × 10⁻¹⁶ Ω m² along b, 83.4 at 19° from c and 117 at 19° from the normal to the bc plane, with a harmonic mean of 45.0.", "The remaining notes are on the crystal's structure and ground state.", "Another structure of this formula, one from OQMD in space group P-6m2, lies 23 meV per atom below the crystal."]}, "run_times": {"this_property": ["r²SCAN+rVV10 single point with band energies, 3 runs (12 atoms, 384 k-points, spin-polarised): from 56 s (bands at 88 k-points) to 2.1 min (bands at 320 k-points) on 16 vCPUs (AMD EPYC), summing to 4.3 min.", "BoltzTraP2, band interpolation and Boltzmann transport, 2 runs (12 atoms, 12 bands): 3 s (88 irreducible k-points) and 4 s (198 irreducible k-points) on 4 vCPUs (AMD EPYC).", "Together these used 70 vCPU-minutes."]}}